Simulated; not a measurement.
{"formula": "Ba8AgBi5", "space_group": "I-4", "property": "surface energy and band edges", "of": {"face": "(1 0 1)", "terminations": ["Ba, with Bi at 0.71 Å and Ba at 1.60 Å beneath it as cut", "Ag, with 2 Ba at 0.96 Å beneath it as cut"]}, "method": {"name": "r²SCAN+rVV10 on a slab", "program": "dft"}, "notes": ["The slab's two sides differ, so its energy and stress are their means, and any pair of numbers is in the order of the terminations.", "The slab is bare and stoichiometric. A learned potential (PET-OMat) chose its cut.", "The values leave out spin–orbit coupling.", "The remaining notes are on the crystal's structure and ground state.", "The ground state's two gaps alone don't show whether spin–orbit coupling has inverted the bands.", "With spin–orbit coupling a gap in r²SCAN+rVV10 is usually too narrow, unless the bands are inverted, so it needn't be nearer the real one than the gap without."], "caution": "Some of these results are doubtful; see the notes after them.", "structure": {"cell": {"a": 10.583, "c": 10.557}, "sites": [["Ba", "8g", 0.0741, 0.1823, 0.312], ["Ba", "8g", 0.0751, 0.3301, 0.9492], ["Ag", "2a", 0, 0, 0], ["Bi", "2c", 0, 0.5, 0.25], ["Bi", "8g", 0.1294, 0.2515, 0.6296]], "relaxed_in": "r²SCAN+rVV10", "starting_structure": "a calculated one from the Alexandria database", "slab": {"atoms": 42, "thickness_A": 22.4, "surface_cell": {"a": 9.16, "b": 9.16, "gamma": 109.4}}}, "values": {"mean_surface_energy_J_per_m2": null, "ionisation_energy_eV": null, "electron_affinity_eV": null}, "ground_state": {"method": "r²SCAN+rVV10", "program": "dft", "energy_above_hull_meV_per_atom": 1, "magnetic_order": "none"}, "notes_on_the_results": {"notes": ["As cut, the slab has an electric field inside, from a polar cut or from charge that passes between its sides, and it wasn't relaxed. Another termination of this face needn't have one. Such a field tilts a slab's levels, and makes its energy depend on its thickness. So its figures are unreliable, and none is given as a value.", "The cut breaks 10.1 Ba–Bi (3.51 to 3.75 Å) and 5.1 Ba–Ag (3.62 to 3.90 Å) bonds per nm², besides 3.8 Ba–Ba (3.93 to 4.14 Å) contacts, for the two new faces together.", "The remaining notes are on the crystal's structure and ground state.", "At its size, the gap in r²SCAN+rVV10 is typically 20 to 40% too narrow, by our tests, and can be under half the real one."], "on_the_method": {"known_error": "None applies, since it gives no value."}}, "run_times": {"this_property": ["The learned potential PET-OMat, first guess at the structure, which DFT may not use (14 atoms): 10 s on 4 vCPUs (AMD EPYC).", "The learned potential PET-OMat, screening and relaxations of candidate slabs, 4 runs (at most 128 atoms): from 70 s (1 face) to 7.3 min (12 faces) on 16 vCPUs, summing to 11 min.", "r²SCAN+rVV10 single point, 32 runs: from 16 s (28 atoms, 4 k-points, cell with vacuum) to 4.3 min (42 atoms, 36 k-points, cell with vacuum) on 16 vCPUs, summing to 45 min.", "r²SCAN+rVV10 single point, 2 runs (14 atoms, 63 k-points): 2.0 to 2.3 min each on 4 vCPUs (Intel Xeon).", "r²SCAN+rVV10 relaxation in a fixed cell, 8 runs (cell with vacuum): from 42 s (28 atoms, 9 k-points, 6 steps) to 5.4 min (84 atoms, 6 k-points, 6 steps) on 16 vCPUs, summing to 22 min.", "r²SCAN+rVV10 single point with band energies, 4 runs (cell with vacuum): from 80 s (42 atoms, 9 k-points, bands at 14 k-points) to 9.0 min (84 atoms, 6 k-points, bands at 10 k-points) on 16 vCPUs, summing to 20 min.", "r²SCAN+rVV10 single point with band energies, 2 runs (14 atoms, bands at 1 k-point): 23 s (32 k-points) and 34 s (3×3×3 k-mesh) on 4 vCPUs (Intel Xeon).", "HSE06 single point with band energies (14 atoms, 3×3×3 k-mesh, bands at 5 k-points): 34 s on 16 vCPUs (AMD EPYC).", "HSE06 single point, 4 runs (cell with vacuum): from 76 s (28 atoms, 4 k-points) to 6.8 min (56 atoms, 2 k-points) on 16 vCPUs, summing to 13 min.", "Together these used 30 vCPU-hours.", "These runs were for 9 cuts of its faces together."]}}